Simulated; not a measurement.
{"property": "adsorption energy", "adsorbate": "H2Se", "adsorbate_name": "hydrogen selenide", "adsorbate_formula": "H2Se", "surface": "TiN(111), with a full layer of NH in the places of the next N", "series": ["Adsorption of the hydrides of Ge, As, Se and Br on TiN(111), with a full layer of NH in the places of the next N, changing the element", "Adsorption of the hydrides of group 16 on TiN(111), with a full layer of NH in the places of the next N, changing the element"], "definition": "The energy of the slab with one adsorbate, less those of the relaxed clean slab and the free adsorbate, so that a negative one means binding. It has no zero-point, thermal or spin–orbit term.", "method": "Plane-wave PAW DFT, with a dipole correction and Gaussian smearing of 0.2 eV, extrapolated to none. r²SCAN+rVV10 relaxed the slabs at a cutoff of 570 eV with a shifted 2×2 mesh, and their energies are single points with a shifted 3×3 mesh. rev-vdW-DF2 and vdW-DF2 each relaxed the lowest structure and its references again, with no search of its own (so a looser form may be lower in it) and with the slab scaled to its own lattice, at 510 eV (570 for vdW-DF2). The free adsorbate is in a box, at Γ with 0.01 eV of smearing. The DFT code's cutoffs are the middle of a smooth edge, and its single points have its search for lower electronic states. The slab's runs have no spin.", "slab": "The slab was cut from the bulk crystal, with 7 atomic layers, of which 4 are Ti. The lowest 3 are held at the bulk's places. A held layer of O covers its back. Its cell has 48 Ti, 48 N, 12 H and 12 O, and one adsorbate on one side, which is 1.08 per nm².", "search": "The learned potential PET-MAD with D3 and another learned potential proposed poses from 208 starts and 24 further moves. DFT took a few steps in 10 trials, and went on to relax 4. The search was for the whole molecule, and didn't look for its reactions, whose products may lie much lower. Starts were put in contact, so a barrier may lie between the gas and a structure here.", "known_errors": "This sort of face wasn't checked against measurements. On others r²SCAN+rVV10 mostly bound small adsorbates too strongly, with mean errors of 23% for atoms, radicals and CO on bare metals, 31% for other molecules there and 41% on bare conducting compounds. Against the RPA on its own structures, on Cu, Ru, Mo and TiN, r²SCAN+rVV10 bound molecules more strongly by 0.42 eV on average (44%, in 38 cases), and atoms and radicals by 0.45 eV (12%, in 17). rev-vdW-DF2 did so by 21% and 13%. In 70 random cases, two searches that were at least as thorough as this one differed by over 0.05 eV in five (by up to 1.2 eV, or about 50%), and in a sixth only one of them found a minimum with the molecule whole. So a lower structure is missed in a few per cent or more. In 25 cases, 1.3 to 2 times the area moved the energy by 0.02 eV on average (1%), and 0.19 at most. On ten metallic faces two more held layers moved CO's and O's energies by 0.06 eV on average (2%), and by 0.13 at most.", "notes": ["The full, ordered layer is an idealised ending."], "adsorption_energy_eV": {"r²SCAN+rVV10": -0.26, "rev-vdW-DF2": -0.22, "vdW-DF2": -0.22}, "agreement": "The 3 functionals agree on the sign. They span 0.04 eV, or 15% of r²SCAN+rVV10's value.", "in_r²SCAN+rVV10": {"geometry": {"about": "A bond here is a distance within 0.4 Å of the sum of two covalent radii, or 0.3 Å with H.", "binding": "No atom of it is within bonding distance of the surface, and it has no ordinary hydrogen bond.", "pair_that_comes_nearest_to_a_bond_ang": {"adsorbate Se to surface H": 2.9}, "height_of_its_lowest_Se_over_the_outermost_N_ang": 3.36, "its_most_changed_bonds_free_and_adsorbed_ang": {"Se–H": [[1.463, 1.473], [1.463, 1.466]]}, "largest_move_in_the_slab_but_for_H_ang": {"Ti": 0.02}, "shortest_distance_to_its_periodic_images_ang": 8.55}, "parts_of_the_energy_eV": {"straining_the_slab": 0.03, "straining_the_adsorbate": 0.0, "joining_the_two_in_those_shapes": -0.29}, "rVV10's_term_within_the_whole_eV": -0.15, "bader_charges_e": {"net_on_the_adsorbate's_atoms": -0.01}, "dipole_of_the_free_adsorbate_debye": 0.66, "work_function_clean_and_covered_eV": [2.49, 2.88], "vibrations": {"about": "Harmonic and unscaled. The slab is fixed. Modes against the surface are rough, and those under 100 cm⁻¹ aren't listed.", "free_per_cm": [2440, 2426, 1061], "adsorbed_per_cm": [2410, 2334, 1053, 297, 186, 110], "change_of_zero_point_energy_on_adsorption_eV": 0.03}, "other_relaxed_structures": [{"binding": "No atom of it is within bonding distance of the surface. It accepts 2 hydrogen bonds.", "energy_from_the_same_zero_eV": -0.25}], "structure": {"about": "In Å, from the slab's nearest atom, with z along the outward normal.", "cell_ang": [[10.347, 0.0, 0.0], [-5.174, 8.961, 0.0], [0.0, 0.0, 27.0]], "adsorbate": ["Se -1.13 1.94 2.36", "H -0.90 1.54 0.96", "H -1.83 3.14 1.90"], "nearest_atoms_of_the_slab": ["H 0.00 0.00 0.00", "H -2.79 1.62 0.00", "H -0.01 3.23 0.00", "N -0.09 0.16 -1.00", "H -2.70 4.67 0.02", "N -2.68 1.66 -1.01", "N -0.08 3.16 -1.01", "N -2.68 4.65 -1.00", "Ti -1.81 0.17 -2.06", "Ti 0.77 1.66 -2.06", "H -2.68 -1.33 0.02", "H 2.50 1.66 0.02", "Ti -1.81 3.16 -2.06", "N -2.67 -1.33 -1.00"]}}, "as_the_other_functionals_relaxed_it": {"rev-vdW-DF2": {"lattice_longer_by_percent": 0.1, "distance_from_its_H_to_H_ang": 2.07}, "vdW-DF2": {"lattice_longer_by_percent": 2.5, "distance_from_its_Se_to_H_ang": 3.12}}, "orbital_levels_from_the_vacuum_eV": {"about": "An empty level within 1.2 eV of the vacuum is left out.", "r²SCAN+rVV10": {"free_adsorbate": {"highest_filled": -6.19}}}, "runs_below": "They are those on the slab with its adsorbate, and any that ran out of memory. The references' had like inputs, and are left out with their warnings. The first steps were stopped after six on purpose, which the DFT code can call a failure.", "run_times": ["relaxations with a learned potential, and not DFT (123 atoms): 22 s on one shared H100.", "search for poses with the learned potential PET-MAD-S 1.6.0 and D3 (123 atoms): 676 s on 16 vCPUs (AMD EPYC).", "r²SCAN+rVV10 first steps from several poses in the DFT code, 3 runs (123 atoms): 564 to 1,483 s each on 8 vCPUs (Intel Xeon).", "r²SCAN+rVV10 relaxation, 2 runs (123 atoms): 109 to 359 s each on 8 vCPUs (AMD EPYC, Intel Xeon).", "r²SCAN+rVV10 forces at displaced structures, for vibrations, in the DFT code (123 atoms): 1,050 s on 8 vCPUs (AMD EPYC).", "r²SCAN+rVV10 single point, 3 runs (123 atoms): 577 to 1,774 s each on 8 vCPUs (AMD EPYC, Intel Xeon).", "rev-vdW-DF2 relaxation (123 atoms): 146 s on 8 vCPUs (AMD EPYC).", "rev-vdW-DF2 single point (123 atoms): 166 s on 8 vCPUs (AMD EPYC).", "vdW-DF2 relaxation (123 atoms): 363 s on 8 vCPUs (Intel Xeon).", "vdW-DF2 single point (123 atoms): 124 s on 8 vCPUs (Intel Xeon)."]}